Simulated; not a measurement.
{"formula": "Sr3Rh7Si2", "space_group": "R-3m", "property": "optical response and colour of a metal", "method": {"name": "r²SCAN", "program": "dft", "known_error": "In our tests on 21 metals, its reflectance near 633 nm missed the measured one by 4 percentage points in the median, but by 19 to 28 in copper, TiN and AuAl₂, and in an earlier test by 38 in VN."}, "notes": ["The spectrum is that of independent particles, without local fields or spin–orbit coupling. The free electrons' damping isn't calculated, but taken as 0.1 eV. The transitions between bands are smeared by 0.1 eV, and their lifetimes, which would smooth peaks and dips, are left out.", "A reflectance is a flat surface's at normal incidence, and the colour is that of its mirror reflection in daylight. They and ε are means over polarisations. The film is free-standing and has that mean ε, and the sunlight is AM1.5G. The sphere is far smaller than the wavelength, and a value for a range is a mean over photon energy.", "The lowest plasmon is taken as the first energy at which ε₁ rises through zero with an ε₂ under 2, or under 5 if that zero is sharp. The strongest peak of energy loss can lie far higher. Over 8 eV ε₁ often grazes zero, so the plasmon can be many eV wide, and another zero could have counted. Its energy hasn't been tested against measurement."], "values": {"unscreened_plasma_energy_of_free_electrons_eV": 2.89, "least_unscreened_plasma_energy_over_polarisations_eV": 2.77, "polarisation_of_plasmon_and_onset": "along c", "lowest_plasmon_eV": 10.91, "interband_onset_eV": null, "reflectance_percent": {"450 nm": 50, "550 nm": 60, "633 nm": 64, "650 nm": 65}, "permittivity_at_633_nm": {"ε1": -9.5, "ε2": 17}, "interband_ε2": {"0.5 eV": 76, "0.75 eV": 75, "1 eV": 55, "1.25 eV": 39, "1.5 eV": 28, "2 eV": 17, "3 eV": 9.9, "5 eV": 5.7}, "plasmonic_quality_−ε1/ε2_at_633_nm": 0.55, "colour_CIELAB": {"L*": 82, "a*": 1, "b*": 9, "C*": 9}, "sunlight_absorbed_by_an_opaque_piece_percent": 37, "daylight_through_a_10_nm_film_percent": 30, "width_of_hyperbolic_range_eV": 0.0, "absorption_of_a_small_sphere_in_water_um2_per_um3": {"400 to 700 nm": 21, "700 to 1350 nm": 4.2}, "mean_interband_ε2_from_800_to_2500_nm": 54}, "structure": {"cell": {"a": 5.603, "c": 23.82}, "sites": [["Sr", "3a", 0, 0, 0], ["Sr", "6c", 0, 0, 0.1411], ["Rh", "3b", 0, 0, 0.5], ["Rh", "18h", 0.1634, 0.8366, 0.4063], ["Si", "6c", 0, 0, 0.3324]], "relaxed_in": "r²SCAN", "starting_structure": "a guess, made by putting other elements into another crystal's structure, and relaxing or resizing it with learned potentials"}, "ground_state": {"method": "r²SCAN", "program": "dft", "energy_above_hull_meV_per_atom": 0, "magnetic_order": "none"}, "notes_on_the_results": {"notes": ["The free electrons' plasma energy is 2.89 eV (2.8 across c and 3.1 along c). The plasmon is given for light polarised along c, where the crystal conducts best. That polarisation's ε₁ first rises through zero at 0.27 eV, but with an ε₂ of 180 that is too damped to count as a plasmon. The lowest zero that is sharp, or has little loss, is the plasmon at 10.91 eV.", "For light polarised along c, the ε₂ of the transitions between bands is already over 1 at 0.3 eV, the lowest energy that is looked at, so no onset is given. A clear window, in which it stays under 1 just above the plasmon, is looked for only where the plasmon lies under 5 eV.", "At 633 nm, by axis, ε is −5.3 + 18i across c and −18 + 15i along c. Depending on the polarisation, it reflects 59% across c and 76% along c, a contrast of 17 points.", "The absorption of a small sphere of it in water has no strong, clear peak between 0.5 and 5 eV, but rises to 70 μm² per μm³ by 5 eV. The sphere's plasmon needs ε₁ near −3.5 and a small ε₂.", "From 7.21 eV to 7.80 eV, ε₁ is negative for one polarisation and positive for another, and that is the widest of several such stretches. But to count as hyperbolic it has to be larger in size than ε₂ in both, and no such range is 0.05 eV wide. Within that stretch it comes nearest at 7.64 eV, where ε is 0.68 + 2.8i across c and −0.50 + 3.4i along c."]}, "run_times": {"this_property": ["r²SCAN single point with independent-particle optics (12 atoms, 320 k-points, 194 bands, k·p interpolation between the k-points): 2.4 min on 4 vCPUs (AMD EPYC)."]}}